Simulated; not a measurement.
{"formula": "CaSnO3", "space_group": "Imma", "property": "Seebeck coefficient against doping and temperature", "of": {"carriers": "electrons"}, "method": {"name": "Boltzmann equation at a constant relaxation time, on r²SCAN's bands with spin–orbit coupling", "program": "The DFT code and BoltzTraP2 26.3.1", "known_error": "In our only tests with gaps over 1 eV in r²SCAN, on three oxides and TiCoSb, whose gaps reach 2.2 eV, it fell short of all 14 measured coefficients, typically by a third."}, "notes": ["BoltzTraP2 interpolated the bands from 163 k-points that symmetry leaves distinct, and misses further points near the edges by about 2 meV.", "Each mass is that of one parabolic band with as many electrons and the same conductivity or Seebeck coefficient.", "The values without an axis are for grains of all orientations side by side.", "While one sign of carrier conducts, the coefficient depends on how the relaxation time changes with energy, and not on its length. The second set of values has scattering in proportion to the density of states, which in doped crystals missed measurements by more, nearly always falling short, and sometimes had the wrong sign.", "The highest power factor is sought among the dopings of 10¹⁷ to 10²¹ per cm³ that give the coefficient the carriers' own sign, and leave the Fermi level within 0.5 eV of the gap.", "Doping only moves the Fermi level in the static crystal's bands, which is crude at 10²¹ per cm³. Phonon drag and polarons are left out, and whether the crystal can be so doped or so heated isn't calculated.", "The remaining notes are on the crystal's structure and ground state.", "The gap in r²SCAN is typically 20 to 30% too narrow, by our tests."], "caution": "Some of these results are doubtful; see the notes after them.", "values": {"net_doping_per_cm3": [1e+18, 1e+19, 1e+20, 1e+21], "seebeck_coefficient_microvolt_per_K": {"300 K": [-371, -183, -54, null], "600 K": [-461, -267, -102, null], "900 K": [-515, -318, -141, null]}, "seebeck_coefficient_with_scattering_by_density_of_states_microvolt_per_K": {"300 K": [-321, -142, -33, null], "600 K": [-412, -220, -68, null], "900 K": [-464, -269, -100, null]}, "seebeck_coefficient_by_axis_microvolt_per_K": {"a": {"300 K": [-371, -183, -54, null], "600 K": [-461, -267, -102, null], "900 K": [-515, -319, -141, null]}, "b": {"300 K": [-370, -183, -54, null], "600 K": [-460, -266, -101, null], "900 K": [-514, -317, -139, null]}, "c": {"300 K": [-371, -184, -55, null], "600 K": [-462, -268, -103, null], "900 K": [-516, -320, -142, null]}}, "conductivity_over_relaxation_time_1e18_per_ohm_m_s": {"300 K": [0.073, 0.72, 6.8, null], "600 K": [0.071, 0.7, 6.7, null], "900 K": [0.069, 0.68, 6.6, null]}, "conductivity_over_relaxation_time_by_axis_1e18_per_ohm_m_s": {"a": {"300 K": [0.083, 0.83, 7.8, null], "600 K": [0.081, 0.81, 7.7, null], "900 K": [0.079, 0.78, 7.6, null]}, "b": {"300 K": [0.074, 0.73, 6.9, null], "600 K": [0.071, 0.71, 6.7, null], "900 K": [0.069, 0.69, 6.6, null]}, "c": {"300 K": [0.061, 0.6, 5.8, null], "600 K": [0.059, 0.59, 5.7, null], "900 K": [0.058, 0.58, 5.6, null]}}, "fermi_level_above_the_conduction_band_bottom_eV": {"300 K": [-0.04, 0.03, 0.19, null], "600 K": [-0.15, -0.02, 0.18, null], "900 K": [-0.27, -0.08, 0.16, null]}, "conductivity_mass_in_electron_masses": {"300 K": [0.39, 0.39, 0.41, null], "600 K": [0.4, 0.4, 0.42, null], "900 K": [0.41, 0.41, 0.43, null]}, "seebeck_mass_in_electron_masses": {"300 K": [0.38, 0.39, 0.39, null], "600 K": [0.39, 0.39, 0.4, null], "900 K": [0.39, 0.39, 0.4, null]}, "highest_power_factor_over_relaxation_time_1e10_W_per_m_K2_s": {"300 K": 2.6, "600 K": 7.2, "900 K": 13}, "doping_at_that_power_factor_per_cm3": {"300 K": 2e+19, "600 K": 6e+19, "900 K": 1e+20}, "seebeck_coefficient_at_that_power_factor_microvolt_per_K": {"300 K": -130, "600 K": -132, "900 K": -133}, "gap_of_these_bands_eV": 3.04}, "structure": {"cell": {"a": 5.64, "b": 7.916, "c": 5.608}, "sites": [["Ca", "4e", 0, 0.25, 0.4782], ["Sn", "4a", 0, 0, 0], ["O", "4e", 0, 0.25, 0.8907], ["O", "8g", 0.25, 0.0618, 0.25]], "relaxed_in": "r²SCAN", "starting_structure": "a calculated one from the Open Quantum Materials Database"}, "ground_state": {"method": "r²SCAN", "program": "dft", "energy_above_hull_meV_per_atom": 30, "magnetic_order": "none"}, "notes_on_the_results": {"notes": ["The bands have a gap of 3.04 eV, against a gap of 3.04 eV without spin–orbit coupling.", "Within 0.3 eV of their bottom, the conduction bands have minima at Γ (one valley).", "A null Seebeck coefficient at one doping is where the Fermi level would lie over 0.5 eV beyond the gap, which wasn't calculated.", "The remaining notes are on the crystal's structure and ground state.", "The crystal lies 30 meV per atom above another structure of this formula, a measured one (COD 9015404) in space group Pnma."]}, "run_times": {"this_property": ["r²SCAN+SOC single point with band energies, 3 runs (10 atoms, 4×4×4 k-mesh): from 6 s (bands at 29 k-points) to 16 s (bands at 116 k-points) on 16 vCPUs, summing to 29 s.", "BoltzTraP2, band interpolation and Boltzmann transport (10 atoms, 10 bands, 163 irreducible k-points): 6 s on 4 vCPUs (Intel Xeon).", "BoltzTraP2, band interpolation and search for valleys (10 atoms, 10 bands, 163 irreducible k-points): 2 s on 4 vCPUs (Intel Xeon).", "Together these used 8.3 vCPU-minutes."]}}